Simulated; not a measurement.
{"formula": "NiGeSe", "space_group": "Pca2_1", "property": "electric field gradients and quadrupole couplings", "method": {"name": "r²SCAN", "program": "our DFT code", "known_error": "In our tests on 74 crystals, 83 quadrupole couplings of various elements lay typically 10% from the measured ones, and within 25% four times in five, though small ones can be far off."}, "notes": ["The gradients are for atoms at rest. Vzz is the tensor's principal value of largest size. A coupling is the size of eQVzz/h, for the isotope's tabulated quadrupole moment Q (Stone, IAEA, INDC(NDS)-0833, 2021).", "The gradient at Ni is less sure than the known error says. In our repeats of gradients over 0.3 × 10²¹ V/m² that passed our other checks, our DFT code's and VASP's sizes differed by over a quarter at 17 of 48 sites of Ni and 12 of 44 of Ir, against 4% of all others."], "caution": "Some of these results are doubtful; see the notes after them.", "structure": {"cell": {"a": 5.794, "b": 5.831, "c": 5.774}, "sites": [["Ni", "4a", 0.0022, 0.25, 0], ["Ge", "4a", 0.124, 0.3786, 0.3763], ["Se", "4a", 0.1224, 0.868, 0.1217]], "relaxed_in": "r²SCAN", "starting_structure": "a calculated one, made by putting other elements into a structure from the Materials Project or the Crystallography Open Database and relaxing it with the learned potential PET-OMat"}, "values": {"sites": {"Ni": {"Vzz_1e21_V_per_m2": -2.02, "asymmetry": 0.35, "isotope": "61Ni", "quadrupole_coupling_size_MHz": 7.89, "highest_NQR_line_MHz": 4.03}, "Ge": {"Vzz_1e21_V_per_m2": 10.3, "asymmetry": 0.16, "Vzz_axis": "towards a neighbouring Se", "isotope": "73Ge", "quadrupole_coupling_size_MHz": 48.7, "highest_NQR_line_MHz": 8.09}, "Se": {"Vzz_1e21_V_per_m2": 1.99, "asymmetry": 0.66}}}, "ground_state": {"method": "r²SCAN", "program": "our DFT code", "energy_above_hull_meV_per_atom": 22, "magnetic_order": "none"}, "notes_on_the_results": {"notes": ["By Löwdin's projections, Ge's p orbital along the axis of Vzz holds 0.70 electrons, and the two across it 0.93 each on average. These counts move charge from anions to cations, so they compare only between sites with like neighbours, and to about 0.03 electron. In our tests such counts followed large changes of a gradient, but not always those of about 10%.", "At Ni and Se, a coarser mesh of k-points may change the gradient by up to a quarter, or by 0.04 × 10²¹ V/m² where it is small.", "The remaining notes are on the crystal's structure and ground state.", "The crystal lies 22 meV per atom above another structure of this formula, one from OQMD in space group P2_1/c.", "The ground state's bands, in r²SCAN, touch or overlap only slightly, and that functional can close a real gap."]}, "run_times": {"this_property": ["Our DFT code, r²SCAN single point with electric field gradients (12 atoms, 972 k-points): 48 s on 16 vCPUs (Intel Xeon).", "Our DFT code, r²SCAN single point with electric field gradients (12 atoms, 432 k-points): 1.7 min on 4 vCPUs (Intel Xeon).", "Our DFT code, r²SCAN single point (12 atoms, 432 k-points): 1.9 min on 4 vCPUs (Intel Xeon).", "Together these used 27 vCPU-minutes."]}}